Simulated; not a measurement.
{"formula": "TlInP2Se6", "space_group": "P-1", "property": "orbital make-up of the electronic states", "method": {"name": "r²SCAN+rVV10, with Löwdin's projections of the states", "program": "our DFT code", "known_error": "In our tests on 61 crystals, our DFT code and VASP agreed within 0.05 eV on a centre and 1 point on a share nine times in ten, but another choice of orbitals often changes a share by 10 to 60% of itself, and typically moves a centre by 0.1 eV, or by 0.3 for an early metal's d and 0.7 for a metal's p."}, "notes": ["Our DFT code projects the states on free atoms' orbitals, made orthogonal by Löwdin's method, and our own script averages over energy, so counts and shares are approximate.", "A shell's centre is the mean energy of the middle 80% of its filled states, over all its element's atoms, and its marks are the means around their 10% and 90% points. Its count includes its share of the bonds, so a formally empty shell has one too.", "Energies are from the valence-band top, and states are counted down to −17 eV. A shell may have gaps between its marks, so its centre is a mean and needn't be a level. Weight in a distant band can pull a mark far out, and the centre too.", "The shares of the highest filled and the lowest empty state are means over any states that are degenerate with them. Those within 0.3 eV can differ, since a flatter band nearby can outweigh that state.", "The rest of the states lies in shells that aren't named, such as most elements' outer s, or in no orbital, as between the atoms.", "These states are calculated without spin–orbit coupling, which would split In 5p, Se 4p and Tl 6p.", "The remaining notes are on the crystal's structure and ground state.", "The gap in r²SCAN+rVV10 is typically 20 to 30% too narrow, by our tests."], "values": {"filled_shells": {"Tl 6s": {"electrons_per_atom": 1.9, "centre_eV": -4.05, "lower_mark_eV": -5.5, "upper_mark_eV": -0.7}, "Tl 6p": {"electrons_per_atom": 0.9, "centre_eV": null, "lower_mark_eV": null, "upper_mark_eV": -0.7}, "In 5s": {"electrons_per_atom": 1.0, "centre_eV": -5.94, "lower_mark_eV": -11.6, "upper_mark_eV": -3.4}, "In 5p": {"electrons_per_atom": 1.6, "centre_eV": null, "lower_mark_eV": null, "upper_mark_eV": -1.7}, "P 3p": {"electrons_per_atom": 3.0, "centre_eV": null, "lower_mark_eV": null, "upper_mark_eV": -2.6}, "Se 4p": {"electrons_per_atom": 4.4, "centre_eV": -2.32, "lower_mark_eV": -6.0, "upper_mark_eV": -0.4}}, "shares_within_0.3_eV_of_the_valence_band_top_percent": {"Se 4p": 88, "Tl 6s": 5, "P 3p": 2, "Tl 6p": 1, "the rest": 3}, "shares_within_0.3_eV_of_the_conduction_band_bottom_percent": {"Se 4p": 42, "In 5s": 34, "Tl 6p": 6, "P 3p": 5, "In 5p": 1, "the rest": 12}, "shares_of_the_highest_filled_state_percent": {"Se 4p": 95, "Tl 6s": 2, "P 3p": 1, "the rest": 2}, "shares_of_the_lowest_empty_state_percent": {"Se 4p": 36, "In 5s": 33, "Tl 6p": 11, "P 3p": 4, "the rest": 16}}, "structure": {"cell": {"a": 6.47, "b": 7.585, "c": 12.169, "alpha": 100.61, "beta": 93.65, "gamma": 113.3}, "sites": [["Tl", "2i", 0.185, 0.3244, 0.0385], ["In", "2i", 0.293, 0.0689, 0.5919], ["P", "2i", 0.0689, 0.6562, 0.2958], ["P", "2i", 0.1996, 0.9485, 0.2458], ["Se", "2i", 0.0545, 0.2848, 0.5383], ["Se", "2i", 0.0944, 0.9788, 0.7758], ["Se", "2i", 0.2003, 0.5556, 0.8321], ["Se", "2i", 0.3292, 0.9146, 0.0897], ["Se", "2i", 0.3585, 0.5775, 0.3152], ["Se", "2i", 0.4685, 0.1587, 0.3898]], "relaxed_in": "r²SCAN+rVV10", "starting_structure": "a measured one from the Crystallography Open Database"}, "ground_state": {"method": "r²SCAN+rVV10", "program": "our DFT code", "energy_above_hull_meV_per_atom": 0, "magnetic_order": "none"}, "notes_on_the_results": {"notes": ["Part of Tl 6p lies far down, among the s bands, which pull its lower mark down to −13.2 eV, and can pull its centre too, which comes out at −3.46 eV, so neither is given as a value.", "Part of In 5p lies far down, among the s bands, which pull its lower mark down to −14.1 eV, and can pull its centre too, which comes out at −5.73 eV, so neither is given as a value.", "Part of P 3p lies far down, among the s bands, which pull its lower mark down to −13.1 eV, and can pull its centre too, which comes out at −6.33 eV, so neither is given as a value."]}, "run_times": {"this_property": ["Our DFT code, r²SCAN+rVV10 single point with density of states (20 atoms, 60 k-points, 400-point k-mesh for the density of states): 97 s on 16 vCPUs (AMD EPYC)."]}}